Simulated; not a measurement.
{"material": "amorphous SiO₂/largely crystalline HfO₂ with an oxide layer of 50% Ba and 50% Tl", "family": "dipole layers between amorphous silica and largely crystalline hafnia", "design": {"dopant": "Tl", "codopant": "Ba", "share": 50}, "added_cations_1e14_per_cm2": {"Ba": 3.63, "Tl": 3.63}, "method": "Learned potentials made this structure. NEP89 quenched the two films, and PET-MAD relaxed them, and then, with every mass set to 25 u, melted the middle of the stack at 5000 K, held it at 3200 K for 4.5 ps, cooled it to 1400 K in 9 ps and then to 100 K, and relaxed it. r²SCAN at 500 eV (PAW, Γ point, dipole correction) then relaxed it for up to 12 steps, towards 0.12 eV/Å. Atoms tagged 0 stayed where the potentials put them, and those tagged 2 moved as one body. The undoped stacks' and crystalline oxides' values were calculated beforehand in the DFT code, with the same PAW files. A threshold shift is the vacuum step of a blank, which is the same stack with a layer of HfO₂, less this stack's.", "check_against_measurements": "This method missed its check: for six elements, differences between mean shifts were 0.32 V off, where 0.25 was allowed and predicting no change gives 0.44. That supports a large change's direction, and not its size. The other quantities are unchecked. No measured shift was compared for Ba. No measured shift was compared for Tl.", "limits": "There is no silicon channel, gate metal or fixed charge, and the layer was put at the interface by hand. The potentials have no explicit long-range electrostatics. PET-MAD's energies favour large dipoles more than r²SCAN's do, so it probably exaggerates differences between layers. The slab's free faces can set its gap. The melt's height is fixed by an assumed volume for each oxide, which the added thickness mostly repeats.", "note": "This is one small glass. Its step scatters from glass to glass by 0.6 to 1.2 V, depending on the layer, so only the mean of many is a prediction. A state's shares are as the DFT code divides it among the atoms, and another division would give other shares.", "zero_of_the_shifts": "The blank only adds HfO₂ to HfO₂, which should shift nothing, yet its vacuum step lies 0.26 ± 0.05 V from that of the stack with no layer, for an unknown cause. So the zero of these shifts is unsure by about that much, and those from the blank were mostly more negative than the measured ones.", "threshold_shift_of_all_cells_V": {"mean": -1.198, "standard_error": 0.087, "cells": 123, "mean_from_the_stack_with_no_layer": -0.944}, "r2SCAN": {"vacuum_step_hafnia_less_silica_eV": -1.066, "slab_gap_eV": 3.612, "highest_filled_state_shares": {"O": 0.57, "Si": 0.02, "Hf": 0.01, "Tl": 0.38, "Ba": 0.01}, "lowest_empty_state_shares": {"O": 0.37, "Si": 0.01, "Hf": 0.07, "Tl": 0.51, "Ba": 0.04}, "threshold_shift_V": -0.322, "largest_force_left_eV_per_angstrom": 0.12, "dopants": {"Ba": {"effective_coordination_number": 5.38, "oxygen_bond_angstrom": 2.681, "share_of_its_oxygens_on_Si": 0.5, "share_of_its_oxygens_on_Hf": 0.55}, "Tl": {"effective_coordination_number": 2.91, "oxygen_bond_angstrom": 2.565, "share_of_its_oxygens_on_Si": 0.55, "share_of_its_oxygens_on_Hf": 0.45}}, "Si_O_Si_bridges": 43, "oxygens_on_one_Si": 10, "O_O_bonds": 0}, "structure_from_the_learned_potentials": {"cell_angstrom": [10.5, 10.5, 29.0], "elements": "O O O Si O O Si Si O O O O O O Si O O Si Si O O O Si O O Si Si Si Si O O O Si Si O O O O O O O O O Si O Si O O O O O O Si Si Si O Si O Si O Si O O Si O Si Si O O O O O O O Hf O O O Hf O O O Hf O O O O Hf Hf Hf O Hf Hf Hf O Hf Hf O Hf O Hf Hf O O O Hf Hf O O O O O Hf O O O Hf O O O Hf Hf O Hf O Hf Hf O O O O O O O O O Hf O O O O O O O Tl O Ba Tl O O O Ba O Tl Ba Tl O Ba", "tags": "00101011101100111000011000001111010101111000110011001100011111110000110021212221121112122211212111211121221221111212221222212111111222112222121211111111111111", "positions_angstrom": [[1.993, 1.491, 8.634], [4.124, 2.274, 7.237], [2.188, 9.411, 11.653], [9.264, 4.665, 5.713], [8.726, 8.995, 9.864], [5.684, 2.677, 5.206], [4.712, 9.42, 9.25], [2.994, 3.051, 11.188], [8.257, 1.015, 10.057], [8.797, 4.752, 7.268], [4.223, 7.49, 12.474], [0.895, 5.646, 9.218], [2.145, 7.383, 7.698], [10.11, 0.345, 8.39], [6.502, 5.458, 10.18], [4.163, 9.472, 18.182], [3.521, 3.276, 9.618], [0.971, 0.713, 7.627], [4.201, 2.12, 5.632], [4.209, 0.537, 5.269], [8.827, 8.846, 5.723], [4.09, 3.421, 12.266], [8.69, 10.356, 8.972], [0.707, 1.694, 6.344], [6.186, 9.282, 5.702], [2.077, 8.446, 6.465], [9.853, 7.606, 6.032], [4.667, 9.713, 6.09], [3.234, 0.136, 11.566], [2.33, 6.337, 11.237], [7.438, 4.612, 11.315], [6.538, 4.514, 8.867], [0.854, 7.152, 8.662], [8.995, 4.086, 10.985], [7.365, 2.613, 7.337], [4.999, 5.783, 10.656], [4.688, 10.034, 7.679], [3.953, 8.019, 9.726], [10.457, 0.117, 11.194], [0.75, 8.248, 9.864], [4.21, 0.146, 12.829], [10.065, 7.369, 7.659], [2.804, 2.816, 5.059], [7.881, 3.848, 8.254], [4.108, 0.104, 10.172], [9.169, 1.073, 11.458], [1.689, 9.894, 7.069], [1.978, 3.761, 7.335], [10.055, 5.275, 11.37], [7.302, 6.803, 9.83], [3.549, 8.567, 5.789], [7.71, 10.076, 7.726], [3.877, 6.969, 11.009], [1.117, 5.319, 10.778], [2.926, 2.761, 8.204], [8.186, 3.61, 5.04], [1.425, 3.113, 5.95], [6.22, 9.212, 9.774], [3.232, 8.103, 18.034], [8.29, 0.617, 12.685], [7.381, 8.302, 10.478], [9.388, 2.706, 11.754], [7.316, 8.226, 12.062], [0.621, 9.095, 11.278], [9.304, 6.249, 5.296], [7.235, 2.443, 5.714], [7.643, 9.903, 6.115], [7.726, 0.898, 5.424], [8.944, 3.623, 9.443], [1.588, 3.869, 11.213], [0.268, 4.088, 5.38], [0.856, 7.983, 5.481], [8.398, 4.882, 23.908], [7.036, 9.763, 19.191], [1.854, 3.129, 23.532], [2.379, 8.211, 16.648], [8.396, 1.383, 23.903], [0.383, 10.13, 22.146], [9.769, 8.379, 22.433], [7.741, 7.146, 16.175], [0.277, 9.942, 15.919], [0.381, 3.131, 22.144], [5.204, 10.151, 19.722], [4.213, 6.823, 18.19], [4.655, 4.733, 20.259], [3.106, 10.137, 21.948], [1.945, 8.019, 19.08], [1.855, 10.13, 23.534], [1.855, 6.629, 23.527], [7.106, 6.63, 23.535], [8.858, 1.846, 15.524], [8.681, 3.106, 19.644], [4.521, 8.382, 22.43], [9.075, 10.225, 19.616], [3.149, 8.382, 23.9], [5.408, 6.501, 19.736], [0.544, 6.502, 19.812], [0.459, 10.498, 18.53], [7.102, 3.129, 23.532], [6.942, 6.973, 18.614], [10.225, 1.214, 16.816], [7.837, 5.472, 17.41], [0.706, 1.381, 23.96], [0.976, 5.405, 15.468], [3.149, 4.879, 23.898], [9.769, 1.38, 22.432], [5.613, 2.987, 19.547], [5.958, 8.384, 23.96], [5.631, 3.129, 22.142], [9.835, 4.852, 20.315], [4.835, 8.314, 20.387], [7.099, 1.898, 20.1], [0.729, 4.715, 17.227], [3.108, 6.632, 21.944], [9.002, 9.166, 17.746], [5.634, 6.632, 22.145], [4.516, 1.379, 22.432], [0.708, 4.883, 23.958], [8.717, 1.504, 18.156], [8.357, 10.13, 21.949], [7.104, 10.13, 23.532], [9.767, 4.88, 22.433], [8.399, 8.38, 23.906], [0.528, 8.738, 17.527], [0.708, 8.377, 23.958], [7.188, 8.689, 17.326], [6.902, 1.848, 16.256], [6.808, 10.265, 16.209], [5.517, 2.229, 17.753], [4.384, 1.422, 20.253], [9.346, 4.185, 17.761], [8.356, 6.63, 21.95], [0.383, 6.63, 22.138], [5.957, 4.88, 23.957], [9.844, 1.51, 20.374], [5.776, 2.157, 14.725], [4.52, 4.88, 22.428], [5.955, 1.38, 23.958], [3.102, 3.126, 21.945], [3.148, 1.382, 23.908], [1.692, 5.093, 18.948], [8.353, 3.134, 21.948], [7.082, 4.419, 19.136], [5.635, 10.131, 22.139], [9.281, 4.104, 14.36], [2.438, 1.54, 11.46], [2.075, 7.439, 14.0], [6.214, 6.583, 13.358], [10.308, 6.72, 17.94], [1.037, 2.681, 17.146], [7.001, 4.158, 16.282], [1.859, 2.27, 19.778], [0.069, 8.273, 12.528], [3.341, 1.351, 14.645], [6.056, 1.775, 12.101], [4.702, 4.306, 15.221], [9.894, 8.414, 20.24], [8.71, 9.188, 14.082]]}, "structure_after_r2SCAN": {"cell_angstrom": [10.5, 10.5, 29.0], "elements": "O O O Si O O Si Si O O O O O O Si O O Si Si O O O Si O O Si Si Si Si O O O Si Si O O O O O O O O O Si O Si O O O O O O Si Si Si O Si O Si O Si O O Si O Si Si O O O O O O O Hf O O O Hf O O O Hf O O O O Hf Hf Hf O Hf Hf Hf O Hf Hf O Hf O Hf Hf O O O Hf Hf O O O O O Hf O O O Hf O O O Hf Hf O Hf O Hf Hf O O O O O O O O O Hf O O O O O O O Tl O Ba Tl O O O Ba O Tl Ba Tl O Ba", "tags": "00101011101100111000011000001111010101111000110011001100011111110000110021212221121112122211212111211121221221111212221222212111111222112222121211111111111111", "positions_angstrom": [[1.993, 1.491, 8.634], [4.124, 2.274, 7.237], [2.202, 9.475, 11.621], [9.264, 4.665, 5.713], [8.745, 9.013, 9.866], [5.684, 2.677, 5.206], [4.729, 9.446, 9.253], [3.046, 3.113, 11.176], [8.263, 1.036, 10.045], [8.797, 4.752, 7.268], [4.278, 7.55, 12.416], [0.912, 5.652, 9.23], [2.145, 7.383, 7.698], [10.11, 0.345, 8.39], [6.526, 5.484, 10.166], [4.262, 9.867, 18.01], [3.517, 3.314, 9.599], [0.971, 0.713, 7.627], [4.201, 2.12, 5.632], [4.209, 0.537, 5.269], [8.827, 8.846, 5.723], [4.198, 3.559, 12.175], [8.688, 10.368, 8.968], [0.707, 1.694, 6.344], [6.186, 9.282, 5.702], [2.077, 8.446, 6.465], [9.853, 7.606, 6.032], [4.667, 9.713, 6.09], [3.285, 0.169, 11.604], [2.362, 6.382, 11.214], [7.457, 4.645, 11.301], [6.547, 4.531, 8.86], [0.854, 7.152, 8.662], [9.006, 4.106, 10.973], [7.365, 2.613, 7.337], [5.021, 5.822, 10.615], [4.688, 10.034, 7.679], [3.956, 8.05, 9.691], [10.486, 0.166, 11.164], [0.772, 8.282, 9.832], [4.24, 0.096, 12.877], [10.065, 7.369, 7.659], [2.804, 2.816, 5.059], [7.881, 3.848, 8.254], [4.152, 0.129, 10.198], [9.188, 1.107, 11.436], [1.689, 9.894, 7.069], [1.978, 3.761, 7.335], [10.072, 5.294, 11.353], [7.334, 6.821, 9.809], [3.549, 8.567, 5.789], [7.71, 10.076, 7.726], [3.909, 7.005, 10.972], [1.146, 5.353, 10.796], [2.926, 2.761, 8.204], [8.186, 3.61, 5.04], [1.425, 3.113, 5.95], [6.234, 9.22, 9.786], [3.318, 8.504, 17.896], [8.314, 0.634, 12.658], [7.404, 8.311, 10.475], [9.41, 2.735, 11.743], [7.356, 8.227, 12.059], [0.644, 9.143, 11.228], [9.304, 6.249, 5.296], [7.235, 2.443, 5.714], [7.643, 9.903, 6.115], [7.726, 0.898, 5.424], [8.947, 3.624, 9.44], [1.636, 3.916, 11.262], [0.268, 4.088, 5.38], [0.856, 7.983, 5.481], [8.46, 5.297, 23.754], [7.135, 10.103, 19.07], [1.915, 3.544, 23.378], [2.48, 8.606, 16.501], [8.457, 1.797, 23.75], [0.444, 10.545, 21.993], [9.83, 8.794, 22.28], [7.716, 7.454, 16.015], [0.365, 10.34, 15.772], [0.442, 3.546, 21.991], [5.306, 10.601, 19.531], [4.272, 7.213, 18.049], [4.729, 5.14, 20.119], [3.167, 10.552, 21.795], [2.043, 8.462, 18.949], [1.916, 10.545, 23.381], [1.916, 7.043, 23.374], [7.167, 7.044, 23.382], [8.872, 2.206, 15.374], [8.724, 3.496, 19.506], [4.582, 8.797, 22.277], [9.141, 10.617, 19.467], [3.21, 8.797, 23.747], [5.445, 6.926, 19.616], [0.631, 6.91, 19.663], [0.506, 10.93, 18.376], [7.163, 3.544, 23.379], [6.973, 7.302, 18.471], [10.255, 1.604, 16.652], [7.727, 5.742, 17.2], [0.767, 1.796, 23.807], [0.962, 5.78, 15.291], [3.21, 5.294, 23.745], [9.83, 1.795, 22.279], [5.665, 3.346, 19.433], [6.019, 8.798, 23.807], [5.692, 3.544, 21.989], [9.91, 5.24, 20.154], [4.911, 8.761, 20.224], [7.15, 2.268, 20.008], [0.744, 5.152, 17.074], [3.169, 7.046, 21.791], [9.084, 9.541, 17.578], [5.695, 7.046, 21.992], [4.577, 1.794, 22.279], [0.769, 5.298, 23.804], [8.752, 1.913, 18.002], [8.418, 10.545, 21.796], [7.165, 10.545, 23.379], [9.828, 5.295, 22.28], [8.46, 8.795, 23.752], [0.623, 9.167, 17.392], [0.769, 8.792, 23.805], [7.269, 9.019, 17.222], [6.937, 2.198, 16.145], [6.8, 10.568, 16.122], [5.586, 2.37, 17.729], [4.416, 1.816, 20.134], [9.35, 4.648, 17.562], [8.417, 7.045, 21.796], [0.444, 7.044, 21.985], [6.018, 5.295, 23.804], [9.9, 1.915, 20.221], [5.776, 2.298, 14.606], [4.581, 5.295, 22.275], [6.016, 1.794, 23.805], [3.163, 3.54, 21.792], [3.209, 1.796, 23.755], [1.758, 5.483, 18.793], [8.414, 3.548, 21.795], [7.121, 4.732, 18.969], [5.696, 10.546, 21.986], [9.296, 4.465, 14.245], [2.553, 1.606, 11.504], [2.19, 7.698, 13.926], [6.244, 6.618, 13.395], [10.466, 7.157, 17.785], [1.032, 3.1, 16.987], [6.922, 4.373, 16.143], [1.904, 2.733, 19.616], [0.106, 8.306, 12.472], [3.85, 0.678, 15.214], [6.073, 1.71, 12.077], [4.268, 4.188, 14.541], [9.977, 8.822, 20.085], [8.814, 9.204, 14.032]]}, "run_times": ["melt and quench of 2 cells with the learned potential PET-MAD, 64 runs (158 atoms): 1,939 to 5,186 s each on 4 vCPUs (AMD EPYC, Intel Xeon).", "r²SCAN relaxation, 123 runs (158 atoms): 122 to 1,612 s each on 16 vCPUs (AMD EPYC, Intel Xeon).", "HSE06 single point, 4 runs (158 atoms): 371 to 1,193 s each on 16 vCPUs (AMD EPYC, Intel Xeon)."]}